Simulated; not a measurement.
{"formula": "DyNbO4", "space_group": "C2/c", "property": "infrared spectrum", "method": {"name": "r²SCAN, from the harmonic vibrations at Γ and the Born charges", "program": "our DFT code", "known_error": "In our tests of r²SCAN on 200 measured infrared and Raman lines of 41 crystals, half of the frequencies were within 1.6% and nine in ten within 7%, soft ones worst, but no intensity was compared with a measurement; none of those tests used our PAW files with 4f in the core."}, "notes": ["By symmetry, the optical modes are 8Ag + 10Bg, seen in Raman spectra alone; and 7Au + 8Bu, seen in infrared spectra alone.", "Only a few kinds of bond are examined in naming a mode's motion, so it may also stretch others.", "The lines are at their harmonic, transverse frequencies. Stability away from Γ wasn't calculated. Intensities are areas, averaged over directions and for a mole of the formula as it's written. A relative one has the largest as 100, and is null where symmetry forbids the line. Brackets give the direction of the field that is absorbed. Only the main shares of the kinetic energy are given.", "The remaining notes are on the crystal's structure and ground state.", "Dy is calculated as trivalent, with its 4f electrons held in the core, so their moment and levels are left out. Its PAW file is pslibrary's, regenerated with an added f projector that was set by agreement with VASP.", "The gap in r²SCAN is usually too narrow, but the 4f levels that are left out, above all Pr's and Tb's, can really lie inside a wide gap, and make the real one narrower still."], "caution": "Some of these results are doubtful; see the notes after them.", "structure": {"cell": {"a": 7.08, "b": 10.964, "c": 5.09, "beta": 131.88}, "sites": [["Dy", "4e", 0, 0.1283, 0.25], ["Nb", "4e", 0, 0.6084, 0.25], ["O", "8f", 0.1606, 0.2893, 0.6616], ["O", "8f", 0.2475, 0.4676, 0.2017]], "relaxed_in": "r²SCAN", "starting_structure": "a calculated one from the Materials Project"}, "values": {"infrared_active_lines": 15, "strongest_line_cm-1": 586, "its_intensity_km_per_mol": 1535, "total_intensity_km_per_mol": 6440, "highest_polar_longitudinal_frequency_cm-1": 844, "lines": [{"frequency_cm-1": 119, "symmetry": "Bg", "relative_intensity": null, "raman_active": true, "kinetic_energy": "Dy 82%, Nb 15%"}, {"frequency_cm-1": 121, "symmetry": "Ag", "relative_intensity": null, "raman_active": true, "kinetic_energy": "Dy 49%, Nb 38%"}, {"frequency_cm-1": 128, "symmetry": "Bg", "relative_intensity": null, "raman_active": true, "kinetic_energy": "Dy 91%"}, {"frequency_cm-1": 147, "symmetry": "Bu (⊥ b)", "relative_intensity": 38, "raman_active": false, "kinetic_energy": "O 85%", "motion": "bends NbO₄ groups"}, {"frequency_cm-1": 154, "symmetry": "Au (∥ b)", "relative_intensity": 1, "raman_active": false, "kinetic_energy": "Nb 49%, Dy 41%"}, {"frequency_cm-1": 171, "symmetry": "Bu (⊥ b)", "relative_intensity": 14, "raman_active": false, "kinetic_energy": "O 90%"}, {"frequency_cm-1": 180, "symmetry": "Ag", "relative_intensity": null, "raman_active": true, "kinetic_energy": "Dy 49%, Nb 26%, O 25%"}, {"frequency_cm-1": 186, "symmetry": "Bu (⊥ b)", "relative_intensity": 5, "raman_active": false, "kinetic_energy": "Dy 43%, Nb 43%"}, {"frequency_cm-1": 191, "symmetry": "Bg", "relative_intensity": null, "raman_active": true, "kinetic_energy": "Nb 60%, O 20%, Dy 20%", "motion": "shifts NbO₄ groups"}, {"frequency_cm-1": 200, "symmetry": "Bu (⊥ b)", "relative_intensity": 9, "raman_active": false, "kinetic_energy": "Dy 39%, Nb 36%, O 25%"}, {"frequency_cm-1": 220, "symmetry": "Bg", "relative_intensity": null, "raman_active": true, "kinetic_energy": "Nb 63%, O 33%", "motion": "shifts NbO₄ groups"}, {"frequency_cm-1": 239, "symmetry": "Au (∥ b)", "relative_intensity": 29, "raman_active": false, "kinetic_energy": "O 90%", "motion": "bends NbO₄ groups"}, {"frequency_cm-1": 241, "symmetry": "Ag", "relative_intensity": null, "raman_active": true, "kinetic_energy": "O 98%", "motion": "turns NbO₄ groups"}, {"frequency_cm-1": 284, "symmetry": "Au (∥ b)", "relative_intensity": 0, "raman_active": false, "kinetic_energy": "O 100%", "motion": "turns NbO₄ groups"}, {"frequency_cm-1": 328, "symmetry": "Ag", "relative_intensity": null, "raman_active": true, "kinetic_energy": "O 99%", "motion": "bends NbO₄ groups"}, {"frequency_cm-1": 331, "symmetry": "Bg", "relative_intensity": null, "raman_active": true, "kinetic_energy": "O 90%", "motion": "turns NbO₄ groups"}, {"frequency_cm-1": 340, "symmetry": "Ag", "relative_intensity": null, "raman_active": true, "kinetic_energy": "O 84%, Nb 15%", "motion": "bends NbO₄ groups"}, {"frequency_cm-1": 342, "symmetry": "Bu (⊥ b)", "relative_intensity": 20, "raman_active": false, "kinetic_energy": "O 95%", "motion": "turns NbO₄ groups"}, {"frequency_cm-1": 379, "symmetry": "Bg", "relative_intensity": null, "raman_active": true, "kinetic_energy": "O 80%, Nb 18%", "motion": "turns NbO₄ groups"}, {"frequency_cm-1": 381, "symmetry": "Bu (⊥ b)", "relative_intensity": 20, "raman_active": false, "kinetic_energy": "O 94%", "motion": "turns NbO₄ groups"}, {"frequency_cm-1": 424, "symmetry": "Bg", "relative_intensity": null, "raman_active": true, "kinetic_energy": "O 97%", "motion": "bends NbO₄ groups"}, {"frequency_cm-1": 438, "symmetry": "Bg", "relative_intensity": null, "raman_active": true, "kinetic_energy": "O 100%", "motion": "stretches Dy–O"}, {"frequency_cm-1": 449, "symmetry": "Au (∥ b)", "relative_intensity": 29, "raman_active": false, "kinetic_energy": "O 91%", "motion": "bends NbO₄ groups"}, {"frequency_cm-1": 466, "symmetry": "Ag", "relative_intensity": null, "raman_active": true, "kinetic_energy": "O 99%", "motion": "bends NbO₄ groups"}, {"frequency_cm-1": 541, "symmetry": "Au (∥ b)", "relative_intensity": 4, "raman_active": false, "kinetic_energy": "O 98%", "motion": "bends NbO₄ groups"}, {"frequency_cm-1": 586, "symmetry": "Bu (⊥ b)", "relative_intensity": 100, "raman_active": false, "kinetic_energy": "O 75%, Nb 25%", "motion": "stretches Nb–O antisymmetrically"}, {"frequency_cm-1": 633, "symmetry": "Au (∥ b)", "relative_intensity": 52, "raman_active": false, "kinetic_energy": "O 91%", "motion": "stretches Nb–O antisymmetrically"}, {"frequency_cm-1": 660, "symmetry": "Bu (⊥ b)", "relative_intensity": 93, "raman_active": false, "kinetic_energy": "O 82%, Nb 18%", "motion": "stretches Nb–O antisymmetrically"}, {"frequency_cm-1": 664, "symmetry": "Bg", "relative_intensity": null, "raman_active": true, "kinetic_energy": "O 90%", "motion": "stretches Nb–O antisymmetrically"}, {"frequency_cm-1": 687, "symmetry": "Ag", "relative_intensity": null, "raman_active": true, "kinetic_energy": "O 87%", "motion": "stretches Nb–O antisymmetrically"}, {"frequency_cm-1": 704, "symmetry": "Bg", "relative_intensity": null, "raman_active": true, "kinetic_energy": "O 86%", "motion": "stretches Nb–O antisymmetrically"}, {"frequency_cm-1": 791, "symmetry": "Au (∥ b)", "relative_intensity": 6, "raman_active": false, "kinetic_energy": "O 99%", "motion": "stretches Nb–O symmetrically"}, {"frequency_cm-1": 813, "symmetry": "Ag", "relative_intensity": null, "raman_active": true, "kinetic_energy": "O 96%", "motion": "stretches Nb–O"}]}, "ground_state": {"method": "r²SCAN", "program": "our DFT code", "energy_above_hull_meV_per_atom": 0, "magnetic_order_without_4f_moments": "none"}, "notes_on_the_results": {"notes": ["The second strongest line, at 660 cm⁻¹, is 93% as strong as the strongest, so a small error could make them change places.", "The Born charges, as means over directions and each element's atoms, are 4.30 for Dy, 5.46 for Nb and −2.44 for O. A line's dipole needn't follow from the mean Born charges, since their principal values run from −4.06 to −1.33 for O."]}, "run_times": {"this_property": ["Our DFT code, r²SCAN DFPT Γ-point phonons, permittivity and Born charges with their ground state (12 atoms, 75 k-points): 6.0 min on 16 vCPUs (Intel Xeon)."]}}